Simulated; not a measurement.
{"formula": "BePtF6", "space_group": "R-3", "property": "spin–orbit splittings at the band edges", "method": {"name": "r²SCAN with spin–orbit coupling", "program": "dft", "known_error": "In our tests on 11 semiconductors with no atom heavier than tellurium, r²SCAN's split-off energies were typically 5% under the measured ones (in Carrier and Wei, arXiv:cond-mat/0403409), while its gaps are usually too narrow, and its spin splittings have had only one test against measurement (Sakano et al., arXiv:1205.3005)."}, "notes": ["The bands, and so the gap, were made self-consistent with spin–orbit coupling, with no atom moved.", "The crystal has an inversion, which with time reversal keeps every level twofold, so no band's spins are split.", "Coordinates of k are in the reciprocal axes of the conventional cell.", "The remaining notes are on the crystal's structure and ground state.", "In our tests on compounds of Rh, Ir, Pd, Pt or Au with oxygen or a halogen, the gap in r²SCAN was typically 30 to 50% narrower than HSE06's, which may itself be too wide."], "values": {"r²SCAN_gap_without_the_coupling_eV": 2.8, "r²SCAN_gap_with_the_coupling_eV": 2.76, "valence_top_at": "zone-boundary point k = (0, 0.5, 1)", "conduction_bottom_at": "near k = (0.1, 0.27, 0.96)", "valence_spin_splitting_meV": 0, "valence_spin_splitting_coefficient_α_eV_Å": 0, "conduction_spin_splitting_meV": 0, "conduction_spin_splitting_coefficient_α_eV_Å": 0}, "structure": {"cell": {"a": 4.715, "c": 12.692}, "sites": [["Be", "3a", 0, 0, 0], ["Pt", "3b", 0, 0, 0.5], ["F", "18f", 0.0154, 0.3118, 0.0785]], "relaxed_in": "r²SCAN", "starting_structure": "a guess, made by putting other elements into another crystal's structure, and relaxing or resizing it with learned potentials"}, "ground_state": {"method": "r²SCAN", "program": "dft", "energy_above_hull_meV_per_atom": 52, "magnetic_order": "none"}, "notes_on_the_results": {"notes": ["Without the coupling, the valence edge at the zone-boundary point k = (0, 0.5, 1) has three levels within 697 meV. With it, the second pair of levels there lies 610 meV lower than the first, and the third 1.04 eV lower. The closest fit to one threefold level has a split-off energy of 638 meV, with the reverse of the coupling's sign in p orbitals. That doesn't count as a value, since levels so far apart may be unrelated, and fit by chance.", "Without the coupling, the conduction edge isn't a threefold level that lies clear of the other bands, so it gets no split-off energy."]}, "run_times": {"this_property": ["r²SCAN+SOC single point with band energies (8 atoms, 5×5×5 k-mesh, with a search for the band edges over many further k-points): 7 s on 16 vCPUs (Intel Xeon)."]}}